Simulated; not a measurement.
{"series": "Zn adatoms at steps of Ni", "what_changes": "the step", "about": "These values are gathered from the members' own records, and the series may have further members that aren't given here. A pair of members is compared in the methods that have both. The methods disagree on it if two put it in opposite orders, each by more than any stated margin, and it's otherwise too close to tell if one is within that margin. Signs are counted likewise. A percentage is null where the mean size is within the margin. Agreement between methods doesn't show that they're right.", "quantities": [{"quantity": "barrier for hopping along the step's foot, in eV", "methods_and_checks": ["Plane-wave PAW in the DFT code. Sites and paths were searched on a learned potential that was corrected to each member's first method, and were converged in every semilocal one, while any hybrid's values are single points. The steps lie only four to six rows apart, and wider terraces weren't tried. That, the slab's thinness and its k-mesh can each move a small value by a large part of itself. A barrier for hopping is the highest saddle on the lowest route that was found from the adatom's lowest site to a copy of it, less that site's energy. Against 5 measured barriers along steps, r²SCAN+rVV10's median error is 35% (0.27 eV), and against 10 measured Ehrlich–Schwoebel barriers it is 0.15 eV (120% of their mean size), with 0.68 eV the worst. PBEsol's are 39% and 136%, and RPBE's 30% and 98%. Always guessing the median measured value would err by 18% and 0.05 eV (44%), so both miss our marks. It was noticed afterwards that one measured descent probably counts from a trap at the step's brink. Counted so, r²SCAN+rVV10's median error falls to 0.10 eV (85%), which still misses. Real steps have kinks, at which descent can be easier."], "members": [{"member": "a B step (with a triangular microfacet) of Ni(111)", "RPBE": 0.243, "r²SCAN+rVV10": 0.288}, {"member": "a close-packed step of Ni(100)", "RPBE": 0.26, "r²SCAN+rVV10": 0.375}, {"member": "an A step (with a square microfacet) of Ni(111)", "RPBE": 0.251, "r²SCAN+rVV10": 0.317}], "agreement": {"margin": 0.02, "r²SCAN+rVV10 against RPBE": {"on_each_member's_sign": {"agree": 3, "disagree": 0}, "on_each_pair's_order": {"agree": 0, "disagree": 0, "too_close_to_tell": 3}, "mean_difference": 0.0753, "mean_absolute_difference_as_percent_of_the_mean_size": 30.0, "mean_absolute_difference_in_changes_between_members_as_percent_of_their_mean_size": null}}}, {"quantity": "Ehrlich–Schwoebel barrier, by a hop, in eV", "methods_and_checks": ["Plane-wave PAW in the DFT code. Sites and paths were searched on a learned potential that was corrected to each member's first method, and were converged in every semilocal one, while any hybrid's values are single points. The steps lie only four to six rows apart, and wider terraces weren't tried. That, the slab's thinness and its k-mesh can each move a small value by a large part of itself. An Ehrlich–Schwoebel barrier is the descent's saddle less that of the terrace's hop. Against 5 measured barriers along steps, r²SCAN+rVV10's median error is 35% (0.27 eV), and against 10 measured Ehrlich–Schwoebel barriers it is 0.15 eV (120% of their mean size), with 0.68 eV the worst. PBEsol's are 39% and 136%, and RPBE's 30% and 98%. Always guessing the median measured value would err by 18% and 0.05 eV (44%), so both miss our marks. It was noticed afterwards that one measured descent probably counts from a trap at the step's brink. Counted so, r²SCAN+rVV10's median error falls to 0.10 eV (85%), which still misses. Real steps have kinks, at which descent can be easier."], "members": [{"member": "a B step (with a triangular microfacet) of Ni(111)", "RPBE": 0.213}, {"member": "a close-packed step of Ni(100)", "RPBE": 0.129, "r²SCAN+rVV10": 0.405}, {"member": "an A step (with a square microfacet) of Ni(111)", "RPBE": 0.174, "r²SCAN+rVV10": 0.288}]}, {"quantity": "Ehrlich–Schwoebel barrier, by exchange, in eV", "methods_and_checks": ["Plane-wave PAW in the DFT code. Sites and paths were searched on a learned potential that was corrected to each member's first method, and were converged in every semilocal one, while any hybrid's values are single points. The steps lie only four to six rows apart, and wider terraces weren't tried. That, the slab's thinness and its k-mesh can each move a small value by a large part of itself. An Ehrlich–Schwoebel barrier is the descent's saddle less that of the terrace's hop. Against 5 measured barriers along steps, r²SCAN+rVV10's median error is 35% (0.27 eV), and against 10 measured Ehrlich–Schwoebel barriers it is 0.15 eV (120% of their mean size), with 0.68 eV the worst. PBEsol's are 39% and 136%, and RPBE's 30% and 98%. Always guessing the median measured value would err by 18% and 0.05 eV (44%), so both miss our marks. It was noticed afterwards that one measured descent probably counts from a trap at the step's brink. Counted so, r²SCAN+rVV10's median error falls to 0.10 eV (85%), which still misses. Real steps have kinks, at which descent can be easier."], "members": [{"member": "a B step (with a triangular microfacet) of Ni(111)", "RPBE": 0.369}, {"member": "a close-packed step of Ni(100)", "RPBE": 0.557, "r²SCAN+rVV10": 0.628}, {"member": "an A step (with a square microfacet) of Ni(111)", "RPBE": 0.55, "r²SCAN+rVV10": 0.601}]}, {"quantity": "energy at the step's foot, from the terrace, in eV", "methods_and_checks": ["Plane-wave PAW in the DFT code. Sites and paths were searched on a learned potential that was corrected to each member's first method, and were converged in every semilocal one, while any hybrid's values are single points. The steps lie only four to six rows apart, and wider terraces weren't tried. That, the slab's thinness and its k-mesh can each move a small value by a large part of itself. It is negative where the step's foot binds the adatom more strongly than the terrace does. It wasn't checked against measurements."], "members": [{"member": "a B step (with a triangular microfacet) of Ni(111)", "RPBE": -0.459}, {"member": "a close-packed step of Ni(100)", "RPBE": -0.316, "r²SCAN+rVV10": -0.318}, {"member": "an A step (with a square microfacet) of Ni(111)", "RPBE": -0.582, "r²SCAN+rVV10": -0.761}]}, {"quantity": "adsorption energy at the step's foot, in eV", "methods_and_checks": ["Plane-wave PAW in the DFT code. Sites and paths were searched on a learned potential that was corrected to each member's first method, and were converged in every semilocal one, while any hybrid's values are single points. The steps lie only four to six rows apart, and wider terraces weren't tried. That, the slab's thinness and its k-mesh can each move a small value by a large part of itself. An adsorption energy is from the clean slab and the free atom, and is negative where the atom binds. Against 26 measured adsorption energies of metal atoms, nearly all on metals, r²SCAN+rVV10's median error is 26% (0.53 eV; always guessing the measured median gives 15%), and it binds too strongly in 21. That misses our mark of 10%."], "members": [{"member": "a B step (with a triangular microfacet) of Ni(111)", "RPBE": -1.497, "r²SCAN+rVV10": -2.388}, {"member": "a close-packed step of Ni(100)", "RPBE": -1.644, "r²SCAN+rVV10": -2.562}, {"member": "an A step (with a square microfacet) of Ni(111)", "RPBE": -1.641, "r²SCAN+rVV10": -2.531}], "agreement": {"margin": 0.02, "r²SCAN+rVV10 against RPBE": {"on_each_member's_sign": {"agree": 3, "disagree": 0}, "on_each_pair's_order": {"agree": 2, "disagree": 0, "too_close_to_tell": 1}, "mean_difference": -0.9, "mean_absolute_difference_as_percent_of_the_mean_size": 56.4, "mean_absolute_difference_in_changes_between_members_as_percent_of_their_mean_size": 19.0}}}]}